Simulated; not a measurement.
{"formula": "CrRh4AuGa2", "space_group": "P4/mmm", "property": "orbital make-up of the electronic states", "method": {"name": "r²SCAN, with Löwdin's projections of the states", "program": "our DFT code", "known_error": "In our tests on 61 crystals, our DFT code and VASP agreed within 0.05 eV on a centre and 1 point on a share nine times in ten, but another choice of orbitals often changes a share by 10 to 60% of itself, and typically moves a centre by 0.1 eV, or by 0.3 for an early metal's d and 0.7 for a metal's p."}, "notes": ["Our DFT code projects the states on free atoms' orbitals, made orthogonal by Löwdin's method, and our own script averages over energy, so counts and shares are approximate.", "A shell's centre is the mean energy of the middle 80% of its filled states, over all its element's atoms, and its marks are the means around their 10% and 90% points. Its count includes its share of the bonds, so a formally empty shell has one too.", "Energies are from the Fermi level, and states are counted down to −12 eV, or −17 for Cr 3d, Ga 4s and Ga 4p. A shell may have gaps between its marks, so its centre is a mean and needn't be a level. Weight in a distant band can pull a mark far out, and the centre too.", "Densities of states are of both spins, and are converged to about 5%, except beside narrow peaks and in dips. Those at the Fermi level are averaged over about 0.1 eV, so beside a steep edge they take in its tail.", "The rest of the states lies in shells that aren't named, such as most elements' outer s, or in no orbital, as between the atoms. Most metals' empty p shells aren't projected on, so their neighbours' counts and shares take in part of that weight.", "These states are calculated without spin–orbit coupling, which would split Au 5d.", "The remaining notes are on the crystal's structure and ground state.", "r²SCAN puts the magnetic metals Cr, Fe and Co too low in energy beside many of their compounds, so one that has been made can seem unstable, most of all where that element is among its competing phases.", "r²SCAN can give a metal moments that are too large, or that the real one lacks, and can choose the wrong order."], "structure": {"cell": {"a": 4.027, "c": 6.957}, "sites": [["Cr", "1a", 0, 0, 0], ["Rh", "4i", 0, 0.5, 0.2314], ["Au", "1d", 0.5, 0.5, 0.5], ["Ga", "1b", 0, 0, 0.5], ["Ga", "1c", 0.5, 0.5, 0]], "relaxed_in": "r²SCAN", "starting_structure": "a calculated one from the Open Quantum Materials Database"}, "values": {"filled_shells": {"Cr 3d": {"electrons_per_atom": 4.8, "centre_eV": -2.22, "lower_mark_eV": -4.5, "upper_mark_eV": -0.6}, "Rh 4d": {"electrons_per_atom": 8.4, "centre_eV": -2.41, "lower_mark_eV": -4.9, "upper_mark_eV": -0.6}, "Au 5d": {"electrons_per_atom": 9.5, "centre_eV": -4.78, "lower_mark_eV": -5.9, "upper_mark_eV": -1.9}, "Ga 4s": {"electrons_per_atom": 1.2, "centre_eV": -6.98, "lower_mark_eV": -8.8, "upper_mark_eV": -1.6}, "Ga 4p": {"electrons_per_atom": 2.2, "centre_eV": -3.83, "lower_mark_eV": -6.3, "upper_mark_eV": -0.9}}, "states_at_the_fermi_level_per_eV_per_atom": 0.36, "mean_states_per_eV_per_atom_in_ranges_from_the_fermi_level": {"−1.5 to 0 eV": 1.19, "−0.3 to 0 eV": 0.62, "0 to 0.3 eV": 0.33, "0 to 1.5 eV": 0.44}, "shares_at_the_fermi_level_percent": {"Rh 4d": 67, "Cr 3d": 10, "Ga 4p": 9, "Au 5d": 7, "Ga 4s": 1, "the rest": 6}, "states_at_the_fermi_level_per_eV_per_atom_of_its_element": {"Cr 3d": 0.28, "Rh 4d": 0.48, "Au 5d": 0.19, "Ga 4s": 0.021, "Ga 4p": 0.14}}, "ground_state": {"method": "r²SCAN", "program": "our DFT code", "energy_above_hull_meV_per_atom": 57, "magnetic_order": "antiferromagnetic"}, "notes_on_the_results": {"notes": ["Within 1.5 eV of the Fermi level the density of states, per eV and atom and averaged over about 0.1 eV, is highest (1.55) at −0.65 eV. Within 1.5 eV of the Fermi level it is lowest (0.27) at +0.40 eV."]}, "run_times": {"this_property": ["Our DFT code, r²SCAN single point with density of states (16 atoms, 243 k-points, 1,280-point k-mesh for the density of states, spin-polarised): 46 s on 16 vCPUs (AMD EPYC)."]}}